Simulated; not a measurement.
{"series": "Ions by the loss of O from MO2(OH)2, in the gas", "what_changes": "the central atom, M", "about": "These values are gathered from the members' own records, and the series may have further members that aren't given here. A pair of members is compared in the methods that have both. The methods disagree on it if two put it in opposite orders, each by more than any stated margin, and it's otherwise too close to tell if one is within that margin. Signs are counted likewise. A percentage is null where the mean size is within the margin. Agreement between methods doesn't show that they're right.", "quantities": [{"quantity": "the threshold at 0 K of dissociative attachment, with the electron on what is lost, in eV", "methods_and_checks": ["A threshold is the least energy that an electron has to bring for the parts at rest, with no barrier or resonance calculated, and a negative one means that the step gives out energy. Single points in PySCF, in a triple-zeta basis with diffuse functions (quadruple zeta for CCSD(T)), on ωB97X-D3(BJ) structures, with a shared spin–orbit shift and, unless the value is vertical, zero-point energy. A member may never have been made. Each ion has the lowest form that any start reached. Other isomers weren't searched for, and may lie lower. Thresholds of attachment aren't checked against measurements."], "members": [{"member": "e⁻ + CrO2(OH)2 → CrO(OH)2 + O⁻", "note": "ωB97M-V is 1.10 eV from CCSD(T) for this value, so the main value is unsure. CCSD(T) is unsure, since its triples move it by 1.64 eV for this value. Its own record has more doubts.", "ωB97M-V": 2.36, "PBE0-D3(BJ)": 2.64, "r²SCAN-D4": 3.65, "B2GP-PLYP-D3(BJ)": 4.64, "CCSD(T)": 3.46}, {"member": "e⁻ + MoO2(OH)2 → MoO(OH)2 + O⁻", "note": "ωB97M-V is 0.42 eV from CCSD(T) for this value, so the main value is unsure. CCSD(T) is unsure, since its triples move it by 0.62 eV for this value. Its own record has more doubts.", "ωB97M-V": 4.81, "PBE0-D3(BJ)": 5.0, "r²SCAN-D4": 5.38, "B2GP-PLYP-D3(BJ)": 5.44, "CCSD(T)": 5.24}, {"member": "e⁻ + WO2(OH)2 → WO(OH)2 + O⁻", "ωB97M-V": 5.36, "PBE0-D3(BJ)": 5.64, "r²SCAN-D4": 5.89, "B2GP-PLYP-D3(BJ)": 5.79, "CCSD(T)": 5.59}, {"member": "e⁻ + RuO2(OH)2 → RuO(OH)2 + O⁻", "note": "The methods disagree on the spin of RuO(OH)2: the singlet is lower in ωB97M-V, by up to 0.05 eV. The relaxed RuO(OH)2 is taken as the triplet in every method. ωB97M-V is 0.67 eV from CCSD(T) for this value, so the main value is unsure. Its own record has more doubts.", "ωB97M-V": 2.33, "PBE0-D3(BJ)": 2.58, "r²SCAN-D4": 3.11, "B2GP-PLYP-D3(BJ)": 3.26, "CCSD(T)": 3.0}, {"member": "e⁻ + IrO2(OH)2 → IrO(OH)2 + O⁻", "note": "ωB97M-V is 0.37 eV from CCSD(T) for this value, so the main value is unsure.", "ωB97M-V": 1.47, "PBE0-D3(BJ)": 1.77, "r²SCAN-D4": 2.2, "B2GP-PLYP-D3(BJ)": 1.89, "CCSD(T)": 1.83}, {"member": "e⁻ + SeO2(OH)2 → SeO(OH)2 + O⁻", "ωB97M-V": 0.92, "PBE0-D3(BJ)": 1.08, "r²SCAN-D4": 1.11, "B2GP-PLYP-D3(BJ)": 1.03, "CCSD(T)": 1.19}, {"member": "e⁻ + TeO2(OH)2 → TeO(OH)2 + O⁻", "ωB97M-V": 0.55, "PBE0-D3(BJ)": 0.67, "r²SCAN-D4": 0.75, "B2GP-PLYP-D3(BJ)": 0.68, "CCSD(T)": 0.88}], "agreement": {"margin": 0.05, "all methods": {"on_each_member's_sign": {"agree": 7, "disagree": 0}, "on_each_pair's_order": {"agree": 20, "disagree": 0, "too_close_to_tell": 1}}, "PBE0-D3(BJ) against ωB97M-V": {"on_each_member's_sign": {"agree": 7, "disagree": 0}, "on_each_pair's_order": {"agree": 20, "disagree": 0, "too_close_to_tell": 1}, "mean_difference": 0.226, "mean_absolute_difference_as_percent_of_the_mean_size": 8.9, "mean_absolute_difference_in_changes_between_members_as_percent_of_their_mean_size": 3.8}, "r²SCAN-D4 against ωB97M-V": {"on_each_member's_sign": {"agree": 7, "disagree": 0}, "on_each_pair's_order": {"agree": 20, "disagree": 0, "too_close_to_tell": 1}, "mean_difference": 0.613, "mean_absolute_difference_as_percent_of_the_mean_size": 24.1, "mean_absolute_difference_in_changes_between_members_as_percent_of_their_mean_size": 20.2}, "B2GP-PLYP-D3(BJ) against ωB97M-V": {"on_each_member's_sign": {"agree": 7, "disagree": 0}, "on_each_pair's_order": {"agree": 20, "disagree": 0, "too_close_to_tell": 1}, "mean_difference": 0.704, "mean_absolute_difference_as_percent_of_the_mean_size": 27.7, "mean_absolute_difference_in_changes_between_members_as_percent_of_their_mean_size": 36.0}, "CCSD(T) against ωB97M-V": {"on_each_member's_sign": {"agree": 7, "disagree": 0}, "on_each_pair's_order": {"agree": 20, "disagree": 0, "too_close_to_tell": 1}, "mean_difference": 0.484, "mean_absolute_difference_as_percent_of_the_mean_size": 19.0, "mean_absolute_difference_in_changes_between_members_as_percent_of_their_mean_size": 15.2}}}, {"quantity": "the threshold at 0 K of dissociative ionisation, in eV", "methods_and_checks": ["A threshold is the least energy that an electron has to bring for the parts at rest, with no barrier or resonance calculated, and a negative one means that the step gives out energy. Single points in PySCF, in a triple-zeta basis with diffuse functions (quadruple zeta for CCSD(T)), on ωB97X-D3(BJ) structures, with a shared spin–orbit shift and, unless the value is vertical, zero-point energy. A member may never have been made. Each ion has the lowest form that any start reached. Other isomers weren't searched for, and may lie lower. The check that follows covers only the members that are marked as within it. On 16 measured thresholds of dissociative ionisation (of halomethanes, three hydrides and three carbonyls), ωB97M-V is off by a mean of 0.25 eV (2.1%), which passes the limit of 3% that was set beforehand, as do its trends."], "members": [{"member": "e⁻ + MoO2(OH)2 → MoO(OH)2⁺ + O + 2 e⁻", "ωB97M-V": 14.29, "PBE0-D3(BJ)": 14.31, "r²SCAN-D4": 14.62, "B2GP-PLYP-D3(BJ)": 14.58, "CCSD(T)": 14.53}, {"member": "e⁻ + WO2(OH)2 → WO(OH)2⁺ + O + 2 e⁻", "ωB97M-V": 14.77, "PBE0-D3(BJ)": 14.76, "r²SCAN-D4": 15.03, "B2GP-PLYP-D3(BJ)": 14.97, "CCSD(T)": 14.9}, {"member": "e⁻ + RuO2(OH)2 → RuO(OH)2⁺ + O + 2 e⁻", "note": "ωB97M-V is 0.40 eV from CCSD(T) for this value, so the main value is unsure. CCSD(T) is unsure, since its triples move it by 0.65 eV for this value. Its own record has more doubts.", "ωB97M-V": 13.11, "PBE0-D3(BJ)": 13.19, "r²SCAN-D4": 13.61, "B2GP-PLYP-D3(BJ)": 13.99, "CCSD(T)": 13.5}, {"member": "e⁻ + IrO2(OH)2 → IrO(OH)2⁺ + O + 2 e⁻", "ωB97M-V": 12.27, "PBE0-D3(BJ)": 12.43, "r²SCAN-D4": 12.83, "B2GP-PLYP-D3(BJ)": 12.31, "CCSD(T)": 12.4}, {"member": "e⁻ + SeO2(OH)2 → SeO(OH)2⁺ + O + 2 e⁻", "note": "ωB97M-V is 0.35 eV from CCSD(T) for this value, so the main value is unsure.", "ωB97M-V": 12.87, "PBE0-D3(BJ)": 12.85, "r²SCAN-D4": 13.0, "B2GP-PLYP-D3(BJ)": 13.03, "CCSD(T)": 13.23}, {"member": "e⁻ + TeO2(OH)2 → TeO(OH)2⁺ + O + 2 e⁻", "note": "ωB97M-V is 0.43 eV from CCSD(T) for this value, so the main value is unsure.", "ωB97M-V": 11.99, "PBE0-D3(BJ)": 11.93, "r²SCAN-D4": 12.15, "B2GP-PLYP-D3(BJ)": 12.16, "CCSD(T)": 12.41}], "agreement": {"margin": 0.05, "all methods": {"on_each_member's_sign": {"agree": 6, "disagree": 0}, "on_each_pair's_order": {"agree": 14, "disagree": 0, "too_close_to_tell": 1}}, "PBE0-D3(BJ) against ωB97M-V": {"on_each_member's_sign": {"agree": 6, "disagree": 0}, "on_each_pair's_order": {"agree": 15, "disagree": 0}, "mean_difference": 0.0283, "mean_absolute_difference_as_percent_of_the_mean_size": 0.4, "mean_absolute_difference_in_changes_between_members_as_percent_of_their_mean_size": 7.1}, "r²SCAN-D4 against ωB97M-V": {"on_each_member's_sign": {"agree": 6, "disagree": 0}, "on_each_pair's_order": {"agree": 15, "disagree": 0}, "mean_difference": 0.323, "mean_absolute_difference_as_percent_of_the_mean_size": 2.4, "mean_absolute_difference_in_changes_between_members_as_percent_of_their_mean_size": 16.0}, "B2GP-PLYP-D3(BJ) against ωB97M-V": {"on_each_member's_sign": {"agree": 6, "disagree": 0}, "on_each_pair's_order": {"agree": 15, "disagree": 0}, "mean_difference": 0.29, "mean_absolute_difference_as_percent_of_the_mean_size": 2.2, "mean_absolute_difference_in_changes_between_members_as_percent_of_their_mean_size": 22.9}, "CCSD(T) against ωB97M-V": {"on_each_member's_sign": {"agree": 6, "disagree": 0}, "on_each_pair's_order": {"agree": 14, "disagree": 0, "too_close_to_tell": 1}, "mean_difference": 0.278, "mean_absolute_difference_as_percent_of_the_mean_size": 2.1, "mean_absolute_difference_in_changes_between_members_as_percent_of_their_mean_size": 11.6}}}, {"quantity": "the threshold at 0 K of dissociative attachment, with the electron on what remains, in eV", "methods_and_checks": ["A threshold is the least energy that an electron has to bring for the parts at rest, with no barrier or resonance calculated, and a negative one means that the step gives out energy. Single points in PySCF, in a triple-zeta basis with diffuse functions (quadruple zeta for CCSD(T)), on ωB97X-D3(BJ) structures, with a shared spin–orbit shift and, unless the value is vertical, zero-point energy. A member may never have been made. Each ion has the lowest form that any start reached. Other isomers weren't searched for, and may lie lower. Thresholds of attachment aren't checked against measurements."], "members": [{"member": "e⁻ + MoO2(OH)2 → MoO(OH)2⁻ + O", "note": "CCSD(T) is unsure, since its triples move it by 0.66 eV for this value.", "ωB97M-V": 5.0, "PBE0-D3(BJ)": 5.22, "r²SCAN-D4": 5.72, "B2GP-PLYP-D3(BJ)": 5.55, "CCSD(T)": 5.26}, {"member": "e⁻ + WO2(OH)2 → WO(OH)2⁻ + O", "ωB97M-V": 5.99, "PBE0-D3(BJ)": 6.12, "r²SCAN-D4": 6.52, "B2GP-PLYP-D3(BJ)": 6.33, "CCSD(T)": 6.07}, {"member": "e⁻ + RuO2(OH)2 → RuO(OH)2⁻ + O", "note": "ωB97M-V is 0.54 eV from CCSD(T) for this value, so the main value is unsure. CCSD(T) is unsure, since its triples move it by 0.97 eV for this value.", "ωB97M-V": 1.65, "PBE0-D3(BJ)": 1.98, "r²SCAN-D4": 2.71, "B2GP-PLYP-D3(BJ)": 2.58, "CCSD(T)": 2.19}, {"member": "e⁻ + IrO2(OH)2 → IrO(OH)2⁻ + O", "note": "CCSD(T) is unsure, since its triples move it by 0.65 eV for this value. The triplet of IrO(OH)2⁻ lies too close to its singlet to be sure of its spin.", "ωB97M-V": 1.09, "PBE0-D3(BJ)": 1.53, "r²SCAN-D4": 2.17, "B2GP-PLYP-D3(BJ)": 1.54, "CCSD(T)": 1.3}, {"member": "e⁻ + SeO2(OH)2 → SeO(OH)2⁻ (as loosely held pieces) + O", "note": "SeO(OH)2⁻ has 1 stretched or broken Se–O bond (3.50 Å), 1 stretched or broken O–H bond (2.02 Å) and 1 new O–H contact at a bonding distance (0.97 Å). Without the long bonds, its pieces are SeO2 (Hirshfeld charge -0.81) and H2O (Hirshfeld charge -0.19). So this value isn't comparable with an intact ion's.", "ωB97M-V": 0.59, "PBE0-D3(BJ)": 0.61, "r²SCAN-D4": 0.69, "B2GP-PLYP-D3(BJ)": 0.46, "CCSD(T)": 0.71}, {"member": "e⁻ + TeO2(OH)2 → TeO(OH)2⁻ + O", "ωB97M-V": 0.85, "PBE0-D3(BJ)": 0.84, "r²SCAN-D4": 1.0, "B2GP-PLYP-D3(BJ)": 0.89, "CCSD(T)": 1.2}], "agreement": {"margin": 0.05, "all methods": {"on_each_member's_sign": {"agree": 6, "disagree": 0}, "on_each_pair's_order": {"agree": 15, "disagree": 0}}, "PBE0-D3(BJ) against ωB97M-V": {"on_each_member's_sign": {"agree": 6, "disagree": 0}, "on_each_pair's_order": {"agree": 15, "disagree": 0}, "mean_difference": 0.188, "mean_absolute_difference_as_percent_of_the_mean_size": 7.6, "mean_absolute_difference_in_changes_between_members_as_percent_of_their_mean_size": 8.2}, "r²SCAN-D4 against ωB97M-V": {"on_each_member's_sign": {"agree": 6, "disagree": 0}, "on_each_pair's_order": {"agree": 15, "disagree": 0}, "mean_difference": 0.607, "mean_absolute_difference_as_percent_of_the_mean_size": 24.0, "mean_absolute_difference_in_changes_between_members_as_percent_of_their_mean_size": 19.5}, "B2GP-PLYP-D3(BJ) against ωB97M-V": {"on_each_member's_sign": {"agree": 6, "disagree": 0}, "on_each_pair's_order": {"agree": 15, "disagree": 0}, "mean_difference": 0.363, "mean_absolute_difference_as_percent_of_the_mean_size": 16.1, "mean_absolute_difference_in_changes_between_members_as_percent_of_their_mean_size": 17.3}, "CCSD(T) against ωB97M-V": {"on_each_member's_sign": {"agree": 6, "disagree": 0}, "on_each_pair's_order": {"agree": 15, "disagree": 0}, "mean_difference": 0.26, "mean_absolute_difference_as_percent_of_the_mean_size": 10.3, "mean_absolute_difference_in_changes_between_members_as_percent_of_their_mean_size": 7.6}}}]}